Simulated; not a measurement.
{"formula": "Y3Bi2Se", "space_group": "P-3m1", "property": "optical response and colour of a metal", "method": {"name": "r²SCAN+rVV10", "program": "dft", "known_error": "In our tests on 21 metals, its reflectance near 633 nm missed the measured one by 4 percentage points in the median, but by 19 to 28 in copper, TiN and AuAl₂, and in an earlier test by 38 in VN."}, "notes": ["The spectrum is that of independent particles, without local fields or spin–orbit coupling. The free electrons' damping isn't calculated, but taken as 0.1 eV. The transitions between bands are smeared by 0.1 eV, and their lifetimes, which would smooth peaks and dips, are left out.", "A reflectance is a flat surface's at normal incidence, and the colour is that of its mirror reflection in daylight. They and ε are means over polarisations. The film is free-standing and has that mean ε, and the sunlight is AM1.5G. The sphere is far smaller than the wavelength, and a value for a range is a mean over photon energy.", "The lowest plasmon is taken as the first energy at which ε₁ rises through zero with an ε₂ under 2, or under 5 if that zero is sharp. The strongest peak of energy loss can lie far higher. Over 8 eV ε₁ often grazes zero, so the plasmon can be many eV wide, and another zero could have counted. Its energy hasn't been tested against measurement."], "structure": {"cell": {"a": 4.325, "c": 10.573}, "sites": [["Y", "1a", 0, 0, 0], ["Y", "2d", "1/3", "2/3", 0.3495], ["Bi", "2d", "1/3", "2/3", 0.8246], ["Se", "1b", 0, 0, 0.5]], "relaxed_in": "r²SCAN+rVV10", "starting_structure": "a calculated one from the Open Quantum Materials Database"}, "values": {"unscreened_plasma_energy_of_free_electrons_eV": 3.26, "least_unscreened_plasma_energy_over_polarisations_eV": 2.37, "polarisation_of_plasmon_and_onset": "across c", "lowest_plasmon_eV": 15.17, "interband_onset_eV": 0.33, "reflectance_percent": {"450 nm": 39, "550 nm": 40, "633 nm": 38, "650 nm": 38}, "permittivity_at_633_nm": {"ε1": 11, "ε2": 11}, "interband_ε2": {"0.5 eV": 9.2, "0.75 eV": 18, "1 eV": 9.3, "1.25 eV": 6.7, "1.5 eV": 5.0, "2 eV": 11, "3 eV": 11, "5 eV": 9.1}, "colour_CIELAB": {"L*": 69, "a*": -2, "b*": 1, "C*": 2}, "sunlight_absorbed_by_an_opaque_piece_percent": 60, "daylight_through_a_10_nm_film_percent": 34, "width_of_hyperbolic_range_eV": 0.14, "absorption_of_a_small_sphere_in_water_um2_per_um3": {"400 to 700 nm": 13, "700 to 1350 nm": 8.2}, "mean_interband_ε2_from_800_to_2500_nm": 11}, "ground_state": {"method": "r²SCAN+rVV10", "program": "dft", "energy_above_hull_meV_per_atom": 18, "magnetic_order": "none"}, "notes_on_the_results": {"notes": ["The free electrons' plasma energy is 3.26 eV (3.6 across c and 2.4 along c). The plasmon is given for light polarised across c, where the crystal conducts best. That polarisation's ε₁ first rises through zero at 1.05 eV, but with an ε₂ of 9.1 that is too damped to count as a plasmon. The lowest zero that is sharp, or has little loss, is the plasmon at 15.17 eV.", "Up to 8 eV, the mean ε₂ of the transitions between bands has local peaks of 25 at 0.7 eV and 13 at 2.4 eV. For light polarised across c, the ε₂ of the transitions between bands first reaches 1 at 0.33 eV. A clear window, in which it stays under 1 just above the plasmon, is looked for only where the plasmon lies under 5 eV.", "At 633 nm, depending on the polarisation, it reflects 40% across c and 36% along c, a contrast of 4 points.", "Between 0.5 and 5 eV, a small sphere of it in water absorbs with its most prominent peak at 1.12 eV, where its cross-section for each volume is 11 μm² per μm³ and ε is 0.87 + 8.3i for the polarisation that absorbs most. By 5 eV that cross-section has risen further, to 51. The sphere's plasmon needs ε₁ near −3.5 and a small ε₂.", "From 0.40 eV to 0.54 eV the crystal is hyperbolic: ε₁ is negative for one polarisation and positive for another, and in both larger in size than ε₂. The loss matters least at 0.44 eV, where ε is −43 + 17i across c and 23 + 11i along c. Its lower end is set by the positive ε₁, and just beyond it ε is 8.5 + 9.9i along c. Its upper end is set by the positive ε₁, and just beyond it ε is 40 + 41i along c."]}, "run_times": {"this_property": ["r²SCAN+rVV10 single point with independent-particle optics (6 atoms, 400 k-points, 102 bands, k·p interpolation between the k-points): 50 s on 4 vCPUs (AMD EPYC)."]}}